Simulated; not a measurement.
{"formula": "MnNi2Pt6", "space_group": "C2/m", "property": "relaxed structure and formation energy", "method": {"name": "r²SCAN", "program": "our DFT code", "known_error": "On magnetic metals in our tests, it missed measured formation enthalpies by 0.08 eV per atom and volumes by 2% on average. Its competing phases and elements may have used any of our builds. Put on one zero, their energies agreed within 0.13 meV per atom in nine of ten, but about one magnetic run in fifty ended in another state."}, "notes": ["A learned potential took the relaxation's first steps, and DFT finished it. No distortion of lower symmetry was looked for, except any that an order of spins or orbitals brings, so the crystal may be unstable against one.", "The values with spin–orbit coupling rest on a further run, with no atom moved and the spins started along c. All the others leave it out. In our tests on six compounds, our DFT code and VASP differed by 0.01 eV per atom on average in the coupling's effect on the formation energy.", "The hull is built from a list of measured and predicted phases of these elements, in the same method. Most of those were relaxed by a learned potential and then loosely by DFT, which in a few left the potential's cell as it was.", "In our tests the cohesive energies of 22 transition metals missed by 0.4 eV per atom on average, and a compound carries its elements' errors in proportion.", "The states at the Fermi level are averaged over about 0.1 eV.", "A label such as Pt1 counts that element's sites, in the structure's order.", "The formation energy is relative to antiferromagnetic δ-Mn (lower in r²SCAN than its usual form), ferromagnetic fcc Ni and fcc Pt.", "Our list of phases has no other structure of this formula, so none was compared.", "r²SCAN can give a metal moments that are too large, or that the real one lacks, and can choose the wrong order."], "structure": {"cell": {"a": 8.508, "b": 3.874, "c": 8.132, "beta": 106.52}, "sites": [["Mn", "2a", 0, 0, 0], ["Ni", "4i", 0.3324, 0, 0.7765], ["Pt", "4i", -0.0012, 0, 0.6782], ["Pt", "4i", 0.3337, 0, 0.4465], ["Pt", "4i", 0.3344, 0, 0.1048]], "relaxed_in": "r²SCAN", "before_relaxation": {"source": "a calculated one from the Alexandria database", "space_group": "C2/m", "cell": {"a": 8.569, "b": 3.896, "c": 8.189, "beta": 107.08}, "sites": [["Mn", "2a", 0, 0, 0], ["Ni", "4i", 0.3333, 0, 0.7786], ["Pt", "4i", 0.0006, 0, 0.679], ["Pt", "4i", 0.3329, 0, 0.4449], ["Pt", "4i", 0.3338, 0, 0.1054]]}}, "values": {"formation_energy_eV_per_atom": -0.254, "energy_above_hull_meV_per_atom": 45, "cohesive_energy_eV_per_atom": 5.43, "band_gap_eV": 0.0, "states_at_fermi_level_per_eV_per_atom": 0.66, "unenhanced_sommerfeld_coefficient_mJ_per_K2_per_mol_of_atoms": 1.56, "density_g_per_cm3": 17.36, "volume_Å3_per_atom": 14.27, "magnetic_order": "antiferromagnetic", "kind_of_order_is_decided_in_this_method": true, "net_moment_μB_per_formula_unit": 0.0, "formation_energy_with_spin_orbit_eV_per_atom": -0.241, "band_gap_with_spin_orbit_eV": 0.0, "states_at_fermi_level_with_spin_orbit_per_eV_per_atom": 0.73, "dimensions_of_bonding": 3, "is_polar": false, "nearest_neighbours_Å": {"Mn–Pt": 2.61, "Ni–Pt": 2.65}, "neighbours": {"Mn": "8 Pt (2 at 2.61, 4 at 2.67 and 2 at 2.73 Å) and 4 Ni at 2.76 Å [cuboctahedron]", "Ni": "10 Pt at 2.65 to 2.75 Å and 2 Mn at 2.76 Å [cuboctahedron]", "Pt1": "1 Mn at 2.61 Å, 3 Ni (2 at 2.65 and 1 at 2.72 Å) and 8 Pt at 2.72 to 2.90 Å [cuboctahedron]", "Pt2": "3 Ni (1 at 2.69 and 2 at 2.75 Å) and 9 Pt at 2.69 to 2.79 Å [cuboctahedron]", "Pt3": "4 Ni (1 at 2.66, 1 at 2.72 and 2 at 2.73 Å), 3 Mn (2 at 2.67 and 1 at 2.73 Å) and 5 Pt (2 at 2.71, 2 at 2.73 and 1 at 2.78 Å) [cuboctahedron]"}, "shortest_distances_of_other_pairs_Å": {"Mn–Mn": 3.87, "Ni–Ni": 3.87}, "lowest_mixture_of_other_formulas": [{"formula": "MnPt3", "space_group": "Pm-3m", "share_of_atoms": 0.444, "formation_energy_eV_per_atom": -0.515, "structure_is_from": "the Materials Project"}, {"formula": "NiPt2", "space_group": "I4/mmm", "share_of_atoms": 0.333, "formation_energy_eV_per_atom": -0.125, "structure_is_from": "Alexandria"}, {"formula": "NiPt", "space_group": "P4/mmm", "share_of_atoms": 0.222, "formation_energy_eV_per_atom": -0.132, "structure_is_from": "the Materials Project"}], "energy_above_that_mixture_meV_per_atom": 45}, "run_times": {"relaxation_and_ground_state": ["The learned potential PET-OMat, first guess at the structure, which DFT may not use (9 atoms): 8 s on 4 vCPUs (AMD EPYC).", "Our DFT code, r²SCAN single point, 3 runs (9 atoms, spin-polarised): from 14 s (72 k-points) to 22 s (240 k-points, light settings) on 4 vCPUs (AMD EPYC), summing to 58 s.", "Our DFT code, r²SCAN single point, 12 runs (spin-polarised): from 9 s (9 atoms, 288 k-points, light settings) to 2.2 min (36 atoms, 96 k-points, light settings) on 16 vCPUs (AMD EPYC), summing to 6.2 min.", "Our DFT code, r²SCAN relaxation, 3 runs (spin-polarised): from 20 s (9 atoms, 300 k-points, 6 steps) to 32 s (9 atoms, 675 k-points, 4 steps) on 16 vCPUs (AMD EPYC), summing to 81 s.", "Our DFT code, r²SCAN single point with band energies (18 atoms, 405 k-points, bands at 282 k-points, spin-polarised): 1.8 min on 16 vCPUs (AMD EPYC).", "Our DFT code, r²SCAN single point with density of states (18 atoms, 80 k-points, 640-point k-mesh for the density of states, spin-polarised): 44 s on 16 vCPUs (AMD EPYC).", "Our DFT code, r²SCAN+SOC single point with density of states (18 atoms, 80 k-points, 640-point k-mesh for the density of states): 3.0 min on 16 vCPUs (AMD EPYC).", "Together these used 3.6 vCPU-hours."]}}